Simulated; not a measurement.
{"formula": "Al2SbAs", "space_group": "P-4m2", "property": "a dopant's or impurity's charge states, levels and formation energy", "of": {"defect": "Gd on Al's site"}, "series": ["Guests on Al's site in Al2SbAs (P-4m2)", "Gd on Al's site in different crystals"], "results": {"r²SCAN+rVV10": {"method": {"name": "r²SCAN+rVV10 supercell at one k-point, searched from several starting structures in PBEsol, corrected for its size, and set against HSE06's band edges, with the energies of the states that are stable or nearly so from a larger supercell of 96 atoms at four k-points, with the 4f electrons of Gd held in the core, as many as Gd³⁺ has", "program": "VASP 6.6.1 for the supercells and the alignment of the band edges, and our DFT code for the host's permittivities, gap in HSE06 and competing phases, with our own scripts for the search, the relaxations and the size correction", "known_error": "As it's run here, against 16 measured levels of s and p elements on a site (12 in Si or Ge), this method was 0.09 eV off on average, or 7% of the gap (34% at worst), where guessing mid-gap is 31% off. That passed our mark. It gave no value for 2 more. The tests of the method as it's run here weren't blind: the calculation, and our rules for which values count, were refined after results on those cases had been seen, though nothing was fitted to them. Any level at which the 4f shell of Gd gains or loses an electron is missing, and so is any charge that needs one. Formation energies were checked only for 8 interstitial 3d metals in Si, and were 0.43 eV (16%) from measured ones on average, and mostly too low.", "formation_energies": "They are VASP's, all raised by 0.02 eV, which is our DFT code's difference from it on single points at a charge of 0, each with its own elements. That is because VASP's PAW files here are lighter."}, "values": {"host_band_gap_in_HSE06_eV": 1.33, "stable_charges": [0], "transition_levels": [], "formation_energy_with_fermi_level_at_valence_band_top_eV": {"+1": 2.44, "0": 2.09, "-1": 3.9}, "formation_energy_with_fermi_level_in_mid_gap_eV": 2.09, "growth_for_these_energies": {"favours_the_defect": "most", "chemical_potentials_from_elements_at_0_K_eV": {"Gd": -2.43, "Al": 0.0}, "in_equilibrium_with": ["the phases into which the crystal would decompose, in its place", "solid AlAs from the Materials Project", "solid GdAs from the Materials Project"]}}, "bader_charges": {"method": "Bader's partition of r²SCAN+rVV10's density in our DFT code, on VASP's structures and spins, in units of e. They are usually much smaller than formal charges.", "by_the_cell's_charge": {"0": {"guest": 1.62, "atom_that_it_replaces": 1.99, "nearest_neighbours": [{"element": "Sb", "count": 2, "mean_charge": -1.8, "in_the_perfect_crystal": -1.91}, {"element": "As", "count": 2, "mean_charge": -2.02, "in_the_perfect_crystal": -2.06}]}}}, "second_code": {"method": "Our DFT code repeated the stable states in r²SCAN+rVV10 as single points on VASP's structures and spins, with its own PAW files and its own energies of the elements. It then searched each for a lower electronic state, with the spin free and the atoms held. The structures, the band edges, any change in a larger supercell and any hydrogen-like estimate are taken from the first calculation, so those aren't checked.", "formation_energy_from_the_elements_in_mid_gap": {"VASP_eV": -0.36, "dft_eV": -0.34, "difference_as_percent": 5.8}, "search_by_charge": {"0": "It found no state more than 0.05 eV lower."}}}, "HSE06": {"method": {"name": "HSE06 supercell at one k-point, with the atoms relaxed from where r²SCAN+rVV10 left them after a search in PBEsol, and corrected for its size, with r²SCAN+rVV10's changes of energy in a larger supercell of 96 atoms at four k-points, with the 4f electrons of Gd held in the core, as many as Gd³⁺ has", "program": "Our DFT code, after the semilocal runs in VASP 6.6.1, with our own scripts for the search, the relaxations and the size correction", "known_error": "As it's run here, against 18 measured levels of s and p elements on a site (13 in Si or Ge), this method was 0.08 eV off on average, or 9% of the gap (36% at worst), and mostly too high, where guessing mid-gap is 32% off. That passed our mark. The tests of the method as it's run here weren't blind: the calculation, and our rules for which values count, were refined after results on those cases had been seen, though nothing was fitted to them. Any level at which the 4f shell of Gd gains or loses an electron is missing, and so is any charge that needs one."}, "values": {"host_band_gap_eV": 1.34, "stable_charges": [0], "transition_levels": []}}, "DD-RSH-CAM": {"method": {"name": "DD-RSH-CAM supercell at one k-point, with the atoms relaxed from where r²SCAN+rVV10 left them after a search in PBEsol, and corrected for its size, with r²SCAN+rVV10's changes of energy in a larger supercell of 96 atoms at four k-points, with the 4f electrons of Gd held in the core, as many as Gd³⁺ has", "program": "Our DFT code, after the semilocal runs in VASP 6.6.1, with our own scripts for the search, the relaxations and the size correction", "known_error": "As it's run here, against 16 measured levels of s and p elements on a site (13 in Si or Ge), this method was 0.10 eV off on average, or 10% of the gap (42% at worst), and mostly too high, where guessing mid-gap is 31% off. That passed our mark. It gave no value for 2 more. The tests of the method as it's run here weren't blind: the calculation, and our rules for which values count, were refined after results on those cases had been seen, though nothing was fitted to them. Any level at which the 4f shell of Gd gains or loses an electron is missing, and so is any charge that needs one."}, "values": {"host_band_gap_eV": 1.42, "stable_charges": [0], "transition_levels": []}}}, "agreement": "The functionals r²SCAN+rVV10, HSE06 and DD-RSH-CAM agree that this defect stays neutral, with no donor or acceptor level. These results aren't independent: the hybrids start from r²SCAN+rVV10's structures and spins, or from each other's, and try no other charge, and r²SCAN+rVV10 takes HSE06's band edges.", "formation_energy_from_the_elements_in_mid_gap": {"about": "The guest comes from its element at 0 K, and any atom that it replaces returns to its own, so no compound limits their chemical potentials. The Fermi level is in the middle of HSE06's gap, and each method has its own lowest charge there. The elements have r²SCAN's structures and magnetic orders in each method, but for weak moments and moves worth under 0.05 eV, and any change that r²SCAN found in a larger supercell is added in each. Unless it's noted otherwise, the r²SCAN and rev-vdW-DF2 values are VASP's, shifted by our DFT code's difference from it on single points in r²SCAN. The HSE06 value comes from the same code and supercells as its levels, with no dispersion forces. The rev-vdW-DF2 value comes from single points in VASP on r²SCAN's structures and spins, at each charge within 0.5 eV of the lowest in r²SCAN. HSE06's and rev-vdW-DF2's formation energies haven't been checked against measurements. The 4f electrons of Gd are held in the core, in the metal too, which may move all these values alike by some tenths of an eV.", "r²SCAN+rVV10": {"program": "VASP, shifted towards our DFT code", "charge": 0, "energy_eV": -0.34}, "HSE06": {"program": "our DFT code", "charge": 0, "energy_eV": -0.23, "by_charge_with_fermi_level_at_valence_band_top_eV": {"0": -0.23}}, "rev-vdW-DF2": {"program": "VASP, shifted towards our DFT code", "charge": 0, "energy_eV": 0.07}, "agreement": {"on_the_sign": "too near zero to tell", "spread_eV": 0.41, "spread_as_percent_of_the_mean_size": 192}}, "explaining_quantities": {"about": "These are for the first supercell, and the charges that came out stable, except those whose energy is only an estimate. Each functional relaxes from the last one's structure, and stops once it's predicted to gain under 8 meV more (16 in r²SCAN, after its first step), so distances may be a few hundredths of an Å off its own minimum, or still the last one's. One k-point can split bonds that should be equal, by as much as 6% for a soft centre in a narrow gap, and so a splitting of that size doesn't show a real distortion. A guest's move off its site may be false too. Orbitals are Kohn–Sham ones at the supercell's one k-point, which misses the band edges, and count from that functional's own valence-band top with no correction for the cell's charge, so they aren't transition levels. The nearest atoms needn't all be bonded.", "host_band_edges_on_r²SCAN+rVV10's_structure_with_the_mean_potentials_aligned": {"r²SCAN+rVV10": {"valence_band_top_eV": 0.0, "conduction_band_bottom_eV": 1.02}, "HSE06": {"valence_band_top_eV": -0.25, "conduction_band_bottom_eV": 1.08}}, "host_static_permittivity_in_r²SCAN_principal_values": [11.1, 11.1, 11.2], "r²SCAN+rVV10": {"moments_and_shares": "within VASP's atomic spheres", "nearest_atoms_of_the_replaced_atom_Å": {"As": [2.49, 2.5], "Sb": [2.63, 2.63]}, "by_charge": {"0": {"no_atom_moved_in_this_functional": true, "nearest_atoms_Å": {"As": [2.75, 2.76], "Sb": [2.92, 2.92]}, "guest_off_its_site_Å": 0.29, "largest_move_of_a_host_atom_Å": 0.42, "the_cell's_moment_μB": 0, "highest_filled_orbital": {"eV": -0.27, "percent_on_the_guest": 15}, "lowest_empty_orbital": {"eV": 1.43, "percent_on_the_guest": 24}}}}, "HSE06": {"moments_and_shares": "Hirshfeld's and Voronoi's, in our DFT code", "nearest_atoms_of_the_replaced_atom_Å": {"As": [2.5, 2.5], "Sb": [2.62, 2.62]}, "by_charge": {"0": {"nearest_atoms_Å": {"As": [2.78, 2.78], "Sb": [2.95, 2.96]}, "guest_off_its_site_Å": 0.28, "largest_move_of_a_host_atom_Å": 0.44, "the_cell's_moment_μB": 0, "highest_filled_orbital": {"eV": -0.29, "percent_on_the_guest": 7}, "lowest_empty_orbital": {"eV": 1.79, "percent_on_the_guest": 8}}}}, "DD-RSH-CAM": {"moments_and_shares": "Hirshfeld's and Voronoi's, in our DFT code", "nearest_atoms_of_the_replaced_atom_Å": {"As": [2.5, 2.5], "Sb": [2.62, 2.62]}, "by_charge": {"0": {"nearest_atoms_Å": {"As": [2.78, 2.79], "Sb": [2.93, 2.93]}, "guest_off_its_site_Å": 0.27, "largest_move_of_a_host_atom_Å": 0.43, "the_cell's_moment_μB": 0, "highest_filled_orbital": {"eV": -0.3, "percent_on_the_guest": 7}, "lowest_empty_orbital": {"eV": 1.85, "percent_on_the_guest": 8}}}}}, "structure": {"host": {"relaxed_in": "r²SCAN+rVV10", "relaxed_by": "our DFT code", "cell": {"a": 4.179, "c": 5.918}, "sites": [["Al", "2g", 0, 0.5, 0.2691], ["Sb", "1a", 0, 0, 0], ["As", "1c", 0.5, 0.5, 0.5]], "starting_structure": "an ordered model of a disordered alloy, made by putting other elements into a structure from the Materials Project or the Crystallography Open Database and relaxing it with the learned potential PET-OMat"}, "defect_in_r²SCAN+rVV10": {"supercell_vectors_Å": [[-4.179, -8.358, -5.918], [4.179, -8.358, 5.918], [-8.358, 4.179, 5.918]], "the_16_nearest_atoms_from_the_guest_by_charge_Å": {"0": [["As", -2.46, -0.04, 1.23], ["As", 2.44, -0.02, 1.28], ["Sb", -0.01, 2.11, -2.02], ["Sb", -0.02, -2.14, -1.99], ["Al", -2.19, 2.07, 2.47], ["Al", 2.16, 2.09, 2.52], ["Al", -2.17, -2.15, 2.48], ["Al", 2.17, -2.13, 2.52], ["Al", -0.03, 4.08, -0.28], ["Al", 0.04, -4.13, -0.28], ["Al", 4.33, 0.0, -0.25], ["Al", -4.34, -0.05, -0.32], ["Sb", -0.02, 2.05, 3.99], ["Sb", -0.01, -2.1, 3.99], ["Al", 2.12, 2.06, -3.52], ["Al", 2.1, -2.13, -3.51]]}}}, "notes": {"on all the methods": ["Charges from +2 to −2 were calculated, in a supercell of 48 atoms whose images lie 11.1 Å apart. There, at one mean-value k-point, away from Γ, VASP relaxed 51 defect structures with PBEsol, and then, with r²SCAN+rVV10, the best at each charge that the defect held. A relaxation stops, often at its first step in the second functional, once it is predicted to gain under 4 meV more in the first or 8 meV in the second (16 after its first step), and that gain is counted. One that runs out of steps may have up to 50 meV left. The size correction (after Kumagai and Oba) uses a static permittivity of 11.1 to 11.2 by axis. Of the structures in PBEsol, 20 began from random distortions, at charges of +1, 0 and −1, and four of these came to no usable end. Where PBEsol left other forms near the best there, the lowest few were relaxed in r²SCAN+rVV10 too. Last, eight in PBEsol began from the best structure of a nearby charge. That stage found no clearly lower state that is counted. Since the first supercell's size can decide between close structures, two more of them, at a charge of 0, were relaxed in r²SCAN+rVV10 in a larger one too. No clearly lower state came of that.", "The 4f electrons of Gd are held in the core, so any band edge, level or trapping that they would bring is left out.", "An electron that might trap itself beside it wasn't sought.", "Only the nearest neighbours are listed, so longer bonds may be left out.", "Every value leaves out spin–orbit coupling, which in r²SCAN+rVV10 narrows the host's gap by 0.17 eV (17%).", "The host was relaxed with its symmetry kept. On a coarser k-mesh that both codes took, VASP's gap with the supercell's PAW files differs from our DFT code's in HSE06 by +0.025 eV (+1.9%), and in DD-RSH-CAM by +0.101 eV (+7.2%). The conduction-band bottom is set by our DFT code's gap, so depths below it from VASP's cells would change by as much against VASP's own.", "DD-RSH-CAM's share of exact exchange comes from the electronic permittivity in r²SCAN, and wasn't made self-consistent. Fitted to the screening in the random-phase approximation on r²SCAN's bands, its inverse range is 1.17 Å⁻¹.", "The search can still miss a lower structure. In 91 settled defects of a random sample, twelve further random starting structures at each charge that they held lowered the least energy at some Fermi level by over 0.1 eV in 11, in r²SCAN's first supercell. The median of those falls was 0.4 eV (17% of the gap), and the largest 1.9 eV. Counting unstable charges too, 27 of 424 states fell by over 0.1 eV. This record's values include no such further random structures.", "To scale any error here, 0.1 eV is 7.5% of this crystal's gap in HSE06. The tests and other runs of ours that the methods' notes cite mostly used earlier builds of the programs."], "on r²SCAN+rVV10": ["Aligned by the mean electrostatic potential, HSE06's valence-band top lies 0.25 eV below r²SCAN+rVV10's, and its conduction-band bottom 0.06 eV above r²SCAN+rVV10's, whose gap is 1.02 eV with the supercell's settings. Unless it is said below, a deep level stays put while those edges move, so its depth changes by that edge's shift.", "With r²SCAN+rVV10, VASP also relaxed the states that are stable or nearly so in a larger supercell, of 96 atoms whose images lie 14.5 Å apart, and corrected them likewise. That changed their energies by +0.06 eV at 0. In that cell they and the perfect crystal were last relaxed with four k-points in place of one, which by itself changed their energies by up to 0.06 eV. The results include those changes, while the structures are the first cell's. Any other charge takes the change of the nearest one that was repeated. Counting from the valence-band top, the first cell alone gave no level in the gap.", "The defect is neutral at every Fermi level, with no level in the gap. No positive state was found to be stable in the gap (though the crossing (+1/0) lies only 0.36 eV inside the valence band). No negative state was found to be stable in the gap (though the crossing (0/−1) lies only 0.48 eV inside the conduction band).", "At a charge of 0, it has 2 As at 2.76 Å and 2 Sb at 2.92 Å, where Al had 2 As at 2.50 Å and 2 Sb at 2.63 Å, and lies 0.3 Å off the site.", "These energies put the crystal 37 meV per atom above its competing phases of other formulas, so it is taken as level with them, which narrows the chemical potentials' range or fixes them.", "These numbers aren't settled, and are only for information. With the Fermi level at the valence-band top, the formation energy came out at 2.92 eV at a charge of +2.", "With the Fermi level at the valence-band top, the formation energy is 5.98 eV at a charge of −2. By these runs that charge is never stable, and in a larger cell the defect may not keep it.", "At a charge of +1 and −1, where it isn't stable, the last carriers may be the band's own, which only so small a cell holds near the defect.", "The chemical potentials rest on energies at 0 K in r²SCAN+rVV10, by our DFT code, of the elements, the host and any competing phases, each relaxed within its symmetry and searched for lower magnetic states in small cells. Those phases were picked from lists of known and predicted crystals by earlier calculations and learned potentials' estimates, so one may have been missed. Unmeasured cells that seem to be only the host with a little of the guest weren't counted.", "The formation energy depends only on the difference between the two chemical potentials, and other pairs may give the same.", "In our DFT code's runs too the 4f electrons of Gd were held in the core, which can put a potential that is counted from the metal some tenths of an eV off."], "on HSE06": ["Our DFT code then relaxed the perfect cell and five of the defect's structures in HSE06, on the same lattice but without dispersion forces. The perfect cell's atoms moved by up to 0.01 Å, which gained 0.01 eV, and the defect's structures were given the same moves beforehand. The valence-band top and the gap of 1.34 eV are HSE06's by our DFT code for the crystal's own cell, whose atoms were relaxed likewise, but on a k-mesh and with its symmetry kept. That widened the gap by 0.01 eV.", "At each structure's end our DFT code searched for a lower electronic state, with the net spin free. The atoms were held in that search, so it can miss a state that is lower only once they have moved. For the states that count it found none more than 0.03 eV lower.", "With r²SCAN+rVV10, VASP also relaxed the states that are stable or nearly so in a larger supercell, of 96 atoms whose images lie 14.5 Å apart, and corrected them likewise. That changed their energies by +0.06 eV at 0. In that cell they and the perfect crystal were last relaxed with four k-points in place of one, which by itself changed their energies by up to 0.06 eV. HSE06 wasn't run in that cell, and its energies at those charges are given the same changes. Any other charge takes the change of the nearest one that was repeated.", "The defect is neutral at every Fermi level, with no level found in the gap. No positive state was found to be stable in the gap (though the crossing (+1/0) lies only 0.24 eV inside the valence band). No negative state was found to be stable in the gap (though the crossing (0/−1) lies only 0.42 eV inside the conduction band).", "Counting from the valence-band top, the study from r²SCAN+rVV10's energies, in HSE06's gap of 1.33 eV on r²SCAN's structure, has no level in the gap.", "At a charge of 0, it has 2 As at 2.78 Å and 2 Sb at 2.95 Å, where Al had 2 As at 2.50 Å and 2 Sb at 2.62 Å, and lies 0.3 Å off the site.", "At a charge of +2 it can rearrange, but the best such structure that was found misses being stable by 0.43 eV where it comes nearest: it has 2 As at 2.76 Å and 2 Sb at 3.04 to 3.14 Å, where Al had 2 As at 2.50 Å and 2 Sb at 2.62 Å, and lies 0.6 Å off the site, and one Sb atom has moved 1.0 Å away from the defect's site, and two Sb have formed a bond of 2.97 Å.", "The defect's own relaxation in HSE06 gained 0.02 eV at +2, 0.02 eV at +1, 0.01 eV at 0, 0.01 eV at −1 and 0.01 eV at −2."], "on DD-RSH-CAM": ["Our DFT code then relaxed the perfect cell and five of the defect's structures in DD-RSH-CAM, on the same lattice but without dispersion forces. The perfect cell's atoms moved by up to 0.01 Å, which gained 0.00 eV, and the defect's structures were given the same moves beforehand. The valence-band top and the gap of 1.42 eV are DD-RSH-CAM's by our DFT code for the crystal's own cell, whose atoms were relaxed likewise, but on a k-mesh and with its symmetry kept. That widened the gap by 0.01 eV. DD-RSH-CAM's share of exact exchange falls from 100% at short range to 11% at long range, which is the inverse of the crystal's electronic permittivity, and is half way between at 0.4 Å.", "At each structure's end our DFT code searched for a lower electronic state, with the net spin free. The atoms were held in that search, so it can miss a state that is lower only once they have moved. For the states that count it found none more than 0.03 eV lower.", "With r²SCAN+rVV10, VASP also relaxed the states that are stable or nearly so in a larger supercell, of 96 atoms whose images lie 14.5 Å apart, and corrected them likewise. That changed their energies by +0.06 eV at 0. In that cell they and the perfect crystal were last relaxed with four k-points in place of one, which by itself changed their energies by up to 0.06 eV. DD-RSH-CAM wasn't run in that cell, and its energies at those charges are given the same changes. Any other charge takes the change of the nearest one that was repeated.", "The defect is neutral at every Fermi level, with no level found in the gap. No positive state was found to be stable in the gap (though the crossing (+1/0) lies only 0.14 eV inside the valence band). No negative state was found to be stable in the gap (though the crossing (0/−1) lies only 0.32 eV inside the conduction band).", "Counting from the valence-band top, the study from r²SCAN+rVV10's energies, in HSE06's gap of 1.3 eV, has no level in the gap.", "At a charge of 0, it has 2 As at 2.78 Å and 2 Sb at 2.93 Å, where Al had 2 As at 2.50 Å and 2 Sb at 2.62 Å, and lies 0.3 Å off the site.", "At a charge of +2 it can rearrange, but the best such structure that was found misses being stable by 0.29 eV where it comes nearest: it has 2 As at 2.77 Å and 2 Sb at 3.06 to 3.13 Å, where Al had 2 As at 2.50 Å and 2 Sb at 2.62 Å, and lies 0.6 Å off the site, and one Sb atom has moved 1.0 Å away from the defect's site, and two Sb have formed a bond of 2.97 Å.", "The defect's own relaxation in DD-RSH-CAM gained 0.02 eV at +2, 0.02 eV at +1, 0.01 eV at 0, 0.01 eV at −1 and 0.01 eV at −2."]}, "run_times": ["HSE06 single point, with a search for lower states, in our DFT code (48 atoms): 234 s on 8 vCPUs (AMD EPYC).", "HSE06 relaxation, with a search for lower states, in our DFT code, 6 runs (48 atoms): 152 to 941 s each on 8 vCPUs (AMD EPYC, Intel Xeon).", "HSE06 band edges of the host in our DFT code, 2 runs (4 atoms): 8 to 9 s each on 16 vCPUs (AMD EPYC, Intel Xeon).", "HSE06 relaxation of the host's own cell in our DFT code (4 atoms): 9 s on 8 vCPUs (AMD EPYC).", "DD-RSH-CAM single point, with a search for lower states, in our DFT code (48 atoms): 528 s on 8 vCPUs (Intel Xeon).", "DD-RSH-CAM relaxation, with a search for lower states, in our DFT code, 6 runs (48 atoms): 227 to 1,184 s each on 8 vCPUs (AMD EPYC, Intel Xeon).", "DD-RSH-CAM band edges of the host in our DFT code, 2 runs (4 atoms): 10 to 12 s each on 16 vCPUs (Intel Xeon).", "DD-RSH-CAM relaxation of the host's own cell in our DFT code (4 atoms): 16 s on 8 vCPUs (Intel Xeon).", "HSE06 single point of a reference in our DFT code, 2 runs (1 to 2 atoms): 11 to 19 s each on 8 vCPUs (AMD EPYC).", "r²SCAN+rVV10 single point, with a search for lower states, in our DFT code, 2 runs (48 atoms): 48 to 94 s each on 8 vCPUs (AMD EPYC, Intel Xeon).", "r²SCAN+rVV10 single point of a reference in our DFT code, 2 runs (1 to 2 atoms): 3 to 6 s each on 8 vCPUs (AMD EPYC)."]}